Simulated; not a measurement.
{"formula": "MgB12C2", "space_group": "C2/c", "property": "refractive index and optical absorption", "method": {"name": "r²SCAN by independent particles, moved to HSE06's gap, without excitons, local fields, phonons or spin–orbit coupling", "program": "dft", "known_error": "In our tests on 54 crystals with direct gaps over 1.2 eV, it missed the refractive index measured below the gap by 3% on average, while Abbe numbers were about a quarter too high, and absorption near the edge was often only half the measured."}, "notes": ["The onsets share the error of HSE06's gap. In our tests on 150 semiconductors to which it gave 1 to 4 eV, HSE06 missed the measured gap by 0.3 eV on average, and was up to about 1 eV too narrow in ionic ones.", "Coordinates of k are in the reciprocal axes of the conventional cell.", "The remaining notes are on the crystal's structure and ground state.", "The gap in r²SCAN is typically 20 to 30% too narrow, by our tests."], "structure": {"cell": {"a": 7.243, "b": 8.759, "c": 7.239, "beta": 105.33}, "sites": [["Mg", "4e", 0, 0.1672, 0.25], ["B", "8f", 0.0752, 0.2529, 0.9786], ["B", "8f", 0.103, 0.083, 0.8523], ["B", "8f", 0.1026, 0.4239, 0.8534], ["B", "8f", 0.1303, 0.3611, 0.6201], ["B", "8f", 0.1312, 0.1442, 0.6184], ["B", "8f", 0.2283, 0.2504, 0.8254], ["C", "8f", 0.2471, 0.0406, 0.4977]], "relaxed_in": "r²SCAN", "starting_structure": "a calculated one from the Open Quantum Materials Database"}, "values": {"refractive_index_at_long_wavelengths": 2.64, "electronic_permittivity": 6.97, "refractive_index_at_589_nm": 2.73, "refractive_index_at_589_nm_by_polarisation": {"at 37° from a": 2.69, "along b": 2.69, "at 53° from c": 2.81}, "birefringence_at_long_wavelengths": 0.105, "birefringence_at_589_nm": 0.121, "abbe_number": 26, "onset_of_direct_absorption_at_1_per_μm_eV": 4.05, "onset_above_band_gap_eV": 0.77, "onset_of_direct_absorption_at_10_per_μm_eV": 4.66, "direct_absorption_at_589_nm_per_μm": 0, "efficiency_of_an_ideal_solar_cell_0.5_μm_thick_by_direct_absorption_percent": 0.1}, "ground_state": {"method": "r²SCAN", "program": "dft", "energy_above_hull_meV_per_atom": 0, "magnetic_order": "none"}, "notes_on_the_results": {"notes": ["Every transition is moved up by 0.63 eV, which makes the least direct gap 3.47 eV, as in HSE06. The band gap in HSE06 is 3.28 eV, and without phonons nothing is absorbed between the two.", "The transition across r²SCAN's least direct gap, at the zone-boundary point k = (0, 1, 0), is forbidden or nearly so: its Kane energy 2|p|²/m is under 0.01 eV. The first transition at that point whose mean Kane energy is 1 eV or more lies 0.63 eV higher.", "Direct absorption that is under 1 per μm, but can still matter in a thick piece, begins at the least direct gap of 3.47 eV.", "Some polarisation reaches 1 per μm at 4.02 eV, and at 4.17 eV all of them do, a spread of 0.15 eV. The first polarisation lies at 50° from a and the last along b, 90° apart.", "Up to 10 eV, the mean ε₂, smoothed, has a peak of 15 at 7.2 eV."]}, "run_times": {"this_property": ["HSE06 single point with band energies (30 atoms, 45 k-points, bands at 11 k-points): 34 s on 16 vCPUs (AMD EPYC).", "r²SCAN single point with independent-particle optics, 2 runs (30 atoms, 100 k-points): 9 s (1 k-point for the optics, 40 empty bands) and 1.9 min (62 empty bands) on 16 vCPUs (AMD EPYC).", "Together these used 43 vCPU-minutes."]}}